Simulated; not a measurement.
{"formula": "CaCu3Mn4O12", "space_group": "Im-3", "property": "magnetic ground state among collinear orders", "method": {"name": "r²SCAN", "program": "dft", "known_error": "On insulators without a U in our tests, it told rightly whether a magnet has a net moment or is an antiferromagnet in 124 of 135, missed measured ordered moments by 0.4 μB on average, and gave an order to 9 of 22 that really have none. Its competing phases and elements may have used any of our builds. Put on one zero, their energies agreed within 0.13 meV per atom in nine of ten, but about one magnetic run in fifty ended in another state."}, "notes": ["The moments are spins alone, and a site's is that within a sphere whose radius is about 0.4 of its atom's shortest bond."], "caution": "Some of these results are doubtful; see the notes after them.", "structure": {"cell": {"a": 7.181}, "sites": [["Ca", "2a", 0, 0, 0], ["Cu", "6b", 0, 0.5, 0.5], ["Mn", "8c", 0.25, 0.25, 0.25], ["O", "24g", 0, 0.1816, 0.3021]], "relaxed_in": "r²SCAN", "starting_structure": "a measured one from the Crystallography Open Database"}, "values": {"magnetic_order": "ferrimagnetic", "kind_of_order_is_decided_in_this_method": true, "net_moment_μB_per_formula_unit": 9.0, "magnetisation_T": 0.57, "site_moments_μB": {"Cu": -0.6, "Mn": 2.42}, "list_of_orders": [{"order": "parallel spins", "energy_meV_per_magnetic_atom": 0}, {"order": "spins opposed in 3/4 of the Cu–Mn pairs at 3.12 Å and 1/3 of the Mn–Mn pairs at 3.61 Å", "energy_meV_per_magnetic_atom": 17.0}, {"order": "spins opposed in 3/4 of the Cu–Mn pairs at 3.12 Å and 1/6 of the Mn–Mn pairs at 3.61 Å", "energy_meV_per_magnetic_atom": 20}, {"order": "spins opposed in half of the Cu–Mn pairs at 3.12 Å and all of the Mn–Mn pairs at 3.61 Å", "energy_meV_per_magnetic_atom": 36}]}, "measured": ["The measured magnetic order is ferrimagnetic, from the total magnetisation, on a nearly stoichiometric sample (quoted by Weht and Pickett, arXiv:cond-mat/0011316, 2000).", "A real order can be non-collinear, or repeat over a longer distance than any of the few arrangements that are calculated."], "ground_state": {"method": "r²SCAN", "program": "dft", "energy_above_hull_meV_per_atom": 0}, "notes_on_the_results": {"notes": ["By their coarse meshes of k-points, the list's energies can be several meV off.", "Spins are opposed in all of the Cu–Mn pairs at 3.11 Å and in none of the Cu–Cu pairs at 3.59 Å. The pairs that O bridges at over 140° are Mn–O–Mn at 3.59 Å (142°), all parallel.", "This is the lowest state found from 14 collinear starts. The list's distances and energies, per Cu or Mn atom, are from rougher runs with fewer k-points, on the structure relaxed from parallel spins. The order that ends lowest has all of Cu–Mn at 3.12 Å and none of Mn–Mn at 3.61 Å opposed. The list leaves out further states, from +39 up.", "Without a U, the gap in r²SCAN of a compound with moments on an open d shell can be several times too narrow."]}}